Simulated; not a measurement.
{"formula": "Ca3Mg2Cu2P4", "space_group": "P-3m1", "property": "dielectric response", "method": {"name": "r²SCAN perturbation theory, at 0 K", "program": "dft", "known_error": "In our tests against measurements, in r²SCAN, electronic permittivities over 5, in transition metals' compounds, were typically 16% too high (12 crystals), and static ones under 20 in those compounds were 13% off (10, mostly measured at room temperature)."}, "notes": ["In our tests on crystals that have gaps under 1.5 eV and no Pb or Bi, the electronic permittivity was up to 40% off.", "Our six compounds of Cu had electronic permittivities 15 to 38% too high.", "The indices and the reflectance, at normal incidence, hold well below the gap and above the vibrations, and the polarisability is by Clausius and Mossotti's relation. A single permittivity is a mean over directions, and the single index and the reflectance follow from the mean electronic permittivity. The principal indices are listed lowest first, and the birefringence is their spread.", "Tensors have x along a and y in the plane of a and b, and a Born tensor is that of the atom at its site's listed position, with a row for each direction of the field. An element's sites are numbered in the structure's order.", "The listed frequencies are harmonic, at Γ and transverse, with each degenerate set given once. Stability away from Γ wasn't calculated."], "caution": "Some of these results are doubtful; see the notes after them.", "values": {"static_permittivity": 16.2, "electronic_permittivity": 9.27, "ionic_permittivity": 6.98, "refractive_index": 3.04, "principal_refractive_indices": [2.895, 3.117, 3.117], "birefringence": 0.222, "reflectance_below_the_gap": 0.256, "electronic_polarisability_Å3_per_formula_unit": 37.9, "static_permittivity_tensor": [[15.4, 0, 0], [0, 15.4, 0], [0, 0, 18.0]], "electronic_permittivity_tensor": [[9.72, 0, 0], [0, 9.72, 0], [0, 0, 8.38]], "born_charges_e": [{"site": "Ca1", "mean": 2.45, "tensor": [[2.33, 0, 0], [0, 2.33, 0], [0, 0, 2.68]]}, {"site": "Ca2", "mean": 2.44, "tensor": [[2.27, 0, 0], [0, 2.27, 0], [0, 0, 2.77]]}, {"site": "Mg", "mean": 1.74, "tensor": [[1.72, 0, 0], [0, 1.72, 0], [0, 0, 1.79]]}, {"site": "Cu", "mean": 0.33, "tensor": [[0.46, 0, 0], [0, 0.46, 0], [0, 0, 0.05]]}, {"site": "P1", "mean": -2.74, "tensor": [[-2.78, 0, 0], [0, -2.78, 0], [0, 0, -2.65]]}, {"site": "P2", "mean": -2.99, "tensor": [[-2.83, 0, 0], [0, -2.83, 0], [0, 0, -3.31]]}], "infrared_active_frequencies_cm-1": [82, 111, 158, 172, 174, 210, 263, 268, 343, 358], "permittivity_that_each_adds": [0.0, 0.05, 0.05, 0.1, 1.53, 2.87, 1.3, 0.0, 0.17, 0.9], "other_optical_frequencies_cm-1": [76, 103, 137, 178, 193, 240, 265, 286, 307, 364], "highest_polar_longitudinal_frequency_cm-1": 389}, "structure": {"cell": {"a": 4.104, "c": 14.827}, "sites": [["Ca", "1a", 0, 0, 0], ["Ca", "2c", 0, 0, 0.2617], ["Mg", "2d", "1/3", "2/3", 0.4369], ["Cu", "2d", "1/3", "2/3", 0.8685], ["P", "2d", "1/3", "2/3", 0.1309], ["P", "2d", "1/3", "2/3", 0.6175]], "relaxed_in": "r²SCAN", "starting_structure": "a calculated one, made by putting other elements into a structure from the Materials Project or the Crystallography Open Database and relaxing it with the learned potential PET-OMat"}, "ground_state": {"method": "r²SCAN", "program": "dft", "energy_above_hull_meV_per_atom": 16, "magnetic_order": "none"}, "notes_on_the_results": {"notes": ["The k-mesh may be coarse for the vibrations. It wasn't refined further, since a small error in their forces would change the static permittivity by under 4%.", "Of the 6.98 that the ions add to the mean permittivity, 2.87 comes from the vibration at 210 cm⁻¹ (kinetic energy 54% Ca and 44% P), 1.53 from that at 174 cm⁻¹ (69% Ca and 17% Cu) and 1.30 from that at 263 cm⁻¹ (77% P and 20% Cu). The lowest vibration that adds 0.1 or more is at 172 cm⁻¹ (49% P, 23% Cu and 21% Ca), and adds 0.10. The polar vibrations' mean frequency, weighted by what each adds and taken over inverse squares, is 216 cm⁻¹.", "The lowest optical vibration's kinetic energy is 54% Cu, 22% Ca and 22% P, and the highest one's 61% Mg and 39% P.", "The structure's symmetry forbids piezoelectricity.", "The remaining notes are on the crystal's structure and ground state.", "At its size, the gap in r²SCAN is typically 20 to 40% too narrow, by our tests, and can be under half the real one."]}, "run_times": {"this_property": ["r²SCAN DFPT Γ-point phonons, permittivity and Born charges with their ground state (11 atoms, 98 k-points, 576-point k-mesh for the density and further k-points of its own for the field's response): 59 s on 16 vCPUs (AMD EPYC)."]}}